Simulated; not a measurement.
{"formula": "Ti3ZnIn", "space_group": "C2/m", "property": "Bader charges", "method": {"name": "r²SCAN, with Bader's analysis of the density", "program": "our DFT code", "known_error": "In our tests on over 100 crystals, our DFT code's and VASP's mean charges of an element differed by 0.01 e in the median, and by about 0.3 e at most, in perchlorates, where our DFT code's match a calculation with all the electrons."}, "notes": ["Sites are numbered by element in the order of the structure's list, and are given only where an element's atoms differ by 0.05 e or more.", "A Bader charge is not an oxidation state: in a salt it's usually smaller, and in an alloy it also counts how the atoms share the space.", "Our own script averages the atoms' charges, and gives any maximum of the density on a bond between two like atoms of a non-metal or metalloid to those atoms.", "Electrons between the atoms, as in an electride, count as an atom's unless the density has a maximum there.", "The remaining notes are on the crystal's structure and ground state.", "r²SCAN can give a metal moments that are too large, or that the real one lacks, and can choose the wrong order."], "caution": "The crystal's structure or ground state is in some doubt; see the notes after the results.", "values": {"mean_charges_e": {"Ti": 0.72, "Zn": -1.0, "In": -1.17}, "charges_of_unlike_sites_e": {"Ti1": 0.51, "Ti2": 0.91, "Ti3": 0.75}, "mean_basin_volumes_Å3": {"Ti": 14.2, "Zn": 20.0, "In": 24.7}}, "structure": {"cell": {"a": 13.683, "b": 4.512, "c": 5.685, "beta": 96.53}, "sites": [["Ti", "4i", -0.0031, 0, 0.2419], ["Ti", "4i", 0.2032, 0, 0.6658], ["Ti", "4i", 0.3984, 0, 0.049], ["Zn", "4i", 0.1946, 0, 0.1403], ["In", "4i", 0.3987, 0, 0.5464]], "relaxed_in": "r²SCAN", "starting_structure": "a calculated one from the Alexandria database"}, "ground_state": {"method": "r²SCAN", "program": "our DFT code", "energy_above_hull_meV_per_atom": 72, "magnetic_order": "antiferromagnetic"}, "notes_on_the_results": {"notes": ["The remaining notes are on the crystal's structure and ground state.", "The crystal's relaxation moved far from the starting structure."]}, "run_times": {"this_property": ["Our DFT code, r²SCAN single point with Bader charges (20 atoms, 288 k-points, spin-polarised): 2.1 min on 16 vCPUs (Intel Xeon)."]}}